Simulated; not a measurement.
{"formula": "La8Co3Ru", "space_group": "Cm", "property": "Mössbauer parameters", "of": {"nucleus": "99Ru"}, "method": {"name": "r²SCAN", "program": "our DFT code", "known_error": "In our tests its isomer shifts missed 11 measured ones by 0.06 mm/s on average, of a range of 1.9."}, "notes": ["The parameters are for atoms at rest. Velocities are for the γ ray of 89.4 keV. The coupling is eQVzz, for the excited level's tabulated quadrupole moment Q of +231 mb (Stone, IAEA, INDC(NDS)-0833, 2021).", "The isomer shift is against Ru metal, from the density at the nucleus by a straight line that is fitted to the measured shifts of 11 sites. Four of those are complex ions, which we calculated in salts of our own choice. We haven't compared this nucleus's calculated couplings with measured ones.", "The remaining notes are on the crystal's structure and ground state.", "r²SCAN puts the magnetic metals Cr, Fe and Co too low in energy beside many of their compounds, so one that has been made can seem unstable, most of all where that element is among its competing phases."], "values": {"sites": {"Ru": {"isomer_shift_mm_per_s": 0.1, "quadrupole_coupling_mm_per_s": -0.16, "Vzz_1e21_V_per_m2": -2.07, "asymmetry": 0.15, "Vzz_axis": "at 76° to its shortest bond (to La)"}}}, "structure": {"cell": {"a": 16.787, "b": 5.504, "c": 9.004, "beta": 108.14}, "sites": [["La", "2a", 0, 0, 0], ["La", "2a", 0.1021, 0, 0.6681], ["La", "2a", 0.204, 0, 0.3554], ["La", "2a", 0.3084, 0, 0.0256], ["La", "2a", 0.4244, 0, 0.6754], ["La", "2a", 0.5336, 0, 0.3197], ["La", "2a", 0.7692, 0, 0.7073], ["La", "2a", 0.879, 0, 0.3348], ["Co", "2a", 0.0519, 0, 0.3133], ["Co", "2a", 0.2539, 0, 0.7133], ["Co", "2a", 0.3567, 0, 0.303], ["Ru", "2a", 0.9485, 0, 0.7113]], "relaxed_in": "r²SCAN", "starting_structure": "a calculated one from the Alexandria database"}, "ground_state": {"method": "r²SCAN", "program": "our DFT code", "energy_above_hull_meV_per_atom": 145, "magnetic_order": "none"}, "repeats": [{"of": "a Mössbauer calculation", "report": ["Mössbauer parameters of ⁹⁹Ru, by VASP in r²SCAN, for the crystal at rest and without moments. Every atom is held where it was in our DFT code's calculation of the quadrupole splitting.", "Ru: quadrupole coupling eQVzz −0.16 mm/s, from Vzz = −2.09 at 73° to its shortest bond (to La) and η = 0.14.", "Vzz is in 10²¹ V/m², and the coupling is for Q = +231 mb, which is the excited level's.", "By ABINIT in r²SCAN, with every atom held where it was in our DFT code's calculation, the isomer shift of ⁹⁹Ru is +0.05 mm/s at Ru. ABINIT freezes the core electrons, so it has a straight-line calibration of its own, which misses 11 measured sites by 0.06 mm/s on average.", "ABINIT's shift is for our DFT code's structure, and comes from a line of its own, fitted to nearly the same measured crystals. The number of sites follows from the structure, which the repeat holds, so it isn't checked."]}], "notes_on_the_results": {"notes": ["By Löwdin's projections, Ru's d orbitals hold 7.56 electrons, and dxy + dx²−y² − (dxz + dyz)/2 − dz² is −0.04, with z along the axis of Vzz. These counts move charge from anions to cations, so they compare only between sites with like neighbours, and to about 0.03 electron. A positive imbalance makes Vzz more positive, but uneven p orbitals, which aren't counted, often outweigh it."]}, "run_times": {"this_property": ["Our DFT code, r²SCAN single point with electric field gradients, 2 runs (12 atoms): 55 s (225 k-points) and 2.1 min (525 k-points) on 16 vCPUs (Intel Xeon).", "Our DFT code, r²SCAN single point (12 atoms, 225 k-points): 73 s on 16 vCPUs (Intel Xeon).", "Together these used 67 vCPU-minutes."]}}